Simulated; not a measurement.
{"formula": "Ta2Ru3Ga", "space_group": "P4/mmm", "property": "relaxed structure and formation energy", "method": {"name": "r²SCAN", "program": "dft", "known_error": "On alloys and other crystals with few anions or none in our tests, it missed measured formation enthalpies by 0.05 eV per atom and volumes by 1.5% on average. Its competing phases and elements may have used any of our builds. Put on one zero, their energies agreed within 0.13 meV per atom in nine of ten, but about one magnetic run in fifty ended in another state."}, "notes": ["The values with spin–orbit coupling rest on a further run, with no atom moved and the spins started along c. All the others leave it out.", "The hull is built from a list of measured and predicted phases of these elements, in the same method. Most of those were relaxed by a learned potential and then loosely by DFT, which in a few left the potential's cell as it was.", "In our tests the cohesive energies of 22 transition metals missed by 0.4 eV per atom on average, and a compound carries its elements' errors in proportion.", "The states at the Fermi level are averaged over about 0.1 eV.", "A label such as Ru1 counts that element's sites, in the structure's order.", "The formation energy is relative to bcc Ta, hcp Ru and α-Ga.", "Our list of phases has no other structure of this formula, so none was compared.", "The magnetic orders were compared without spin–orbit coupling, which is strong on Ru, and can change which is lowest."], "caution": "Some of these results are doubtful; see the notes after them.", "values": {"formation_energy_eV_per_atom": -0.488, "energy_above_hull_meV_per_atom": 92, "cohesive_energy_eV_per_atom": 6.76, "band_gap_eV": 0.0, "states_at_fermi_level_per_eV_per_atom": 0.6, "unenhanced_sommerfeld_coefficient_mJ_per_K2_per_mol_of_atoms": 1.42, "density_g_per_cm3": 13.56, "volume_Å3_per_atom": 15.0, "magnetic_order": "antiferromagnetic", "kind_of_order_is_decided_in_this_method": false, "net_moment_μB_per_formula_unit": 0.0, "formation_energy_with_spin_orbit_eV_per_atom": -0.494, "band_gap_with_spin_orbit_eV": 0.0, "states_at_fermi_level_with_spin_orbit_per_eV_per_atom": 0.59, "dimensions_of_bonding": 3, "is_polar": false, "nearest_neighbours_Å": {"Ru–Ga": 2.67, "Ta–Ru": 2.68}, "neighbours": {"Ta": "8 Ru (4 at 2.68 and 4 at 2.73 Å), 1 Ga at 2.99 Å and 5 Ta (4 at 3.14 and 1 at 3.18 Å)", "Ru1": "8 Ta at 2.73 Å and 6 Ru (2 at 3.10 and 4 at 3.14 Å)", "Ru2": "4 Ga at 2.67 Å, 4 Ta at 2.68 Å and 6 Ru (1 at 2.96, 1 at 3.10 and 4 at 3.14 Å)", "Ga": "8 Ru at 2.67 Å, 2 Ta at 2.99 Å and 4 Ga at 3.14 Å"}, "lowest_mixture_of_other_formulas": [{"formula": "Ru2TaGa", "space_group": "Fm-3m", "share_of_atoms": 0.667, "formation_energy_eV_per_atom": -0.656, "structure_is_from": "the Materials Project"}, {"formula": "TaRu", "space_group": "P2/m", "share_of_atoms": 0.333, "formation_energy_eV_per_atom": -0.429, "structure_is_from": "our own calculations"}], "energy_above_that_mixture_meV_per_atom": 92}, "structure": {"cell": {"a": 3.136, "c": 9.151}, "sites": [["Ta", "2g", 0, 0, 0.1737], ["Ru", "1c", 0.5, 0.5, 0], ["Ru", "2h", 0.5, 0.5, 0.3385], ["Ga", "1b", 0, 0, 0.5]], "relaxed_in": "r²SCAN", "before_relaxation": {"source": "a guess, made by putting other elements into a known structure and scaling its cell", "space_group": "P4/mmm", "cell": {"a": 3.057, "c": 9.819}, "sites": [["Ta", "2g", 0, 0, 0.1575], ["Ru", "1c", 0.5, 0.5, 0], ["Ru", "2h", 0.5, 0.5, 0.2996], ["Ga", "1b", 0, 0, 0.5]]}}, "notes_on_the_results": {"notes": ["DFT reaches this structure both by itself and after a learned potential has taken the relaxation's first steps. No distortion of lower symmetry was looked for, except any that an order of spins or orbitals brings, so the crystal may be unstable against one.", "The magnetic order is undecided, since the lowest states are too close to rank with confidence. DFT often gives a metal weak moments that the real one lacks, so this one's may not be real."]}, "run_times": {"relaxation_and_ground_state": ["The learned potential PET-MAD, first guess at the structure, which DFT may not use (6 atoms): 16 s on 4 vCPUs (AMD EPYC).", "r²SCAN single point, 17 runs: from 6 s (6 atoms, 100 k-points, spin-polarised) to 55 s (12 atoms, 200 k-points, spin-polarised, light settings) on 4 vCPUs (AMD EPYC), summing to 4.7 min.", "r²SCAN single point, 2 runs (spin-polarised): 10 s (12 atoms, 484 k-points) and 22 s (24 atoms, 121 k-points, light settings) on 16 vCPUs.", "r²SCAN relaxation (6 atoms, 392 k-points, spin-polarised, 6 steps): 9 s on 16 vCPUs (AMD EPYC).", "r²SCAN relaxation, 2 runs (6 atoms, spin-polarised): 12 s (144 k-points, 3 steps) and 20 s (243 k-points, 7 steps) on 4 vCPUs (AMD EPYC).", "r²SCAN single point, 2 runs (12 atoms, spin-polarised, light settings): 34 s (200 k-points) and 39 s (192 k-points) on 4 vCPUs (AMD EPYC).", "r²SCAN single point (24 atoms, 96 k-points, spin-polarised, light settings): 33 s on 16 vCPUs (Intel Xeon).", "r²SCAN single point with band energies (12 atoms, 484 k-points, bands at 151 k-points, spin-polarised): 17 s on 16 vCPUs (AMD EPYC).", "r²SCAN single point with density of states (12 atoms, 98 k-points, 784-point k-mesh for the density of states, spin-polarised): 15 s on 16 vCPUs (AMD EPYC).", "r²SCAN+SOC single point with density of states (12 atoms, 98 k-points, 784-point k-mesh for the density of states): 59 s on 16 vCPUs (AMD EPYC).", "Together these used 71 vCPU-minutes."]}}